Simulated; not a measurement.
{"formula": "BaSrCu2O4", "space_group": "Amm2", "property": "surface energy and band edges", "of": {"face": "(1 1 0)", "termination": "half a plane of BaSrCu2O4, with BaSrCu2O4 at 1.37 Å beneath it as cut"}, "method": {"name": "r²SCAN on a slab", "program": "dft"}, "notes": ["The cut leaves half of one plane on each side, and a face that ends in a whole plane can have very different values.", "The slab is bare and stoichiometric. A learned potential (PET-OMat) chose its cut and starting positions, from which r²SCAN relaxed it, with its middle held.", "The remaining notes are on the crystal's structure and ground state.", "r²SCAN can choose the wrong magnetic order, or give one to a crystal that really has none."], "caution": "Some of these results are doubtful; see the notes after them.", "structure": {"cell": {"a": 3.974, "b": 3.785, "c": 16.406}, "sites": [["Ba", "2a", 0, 0, 0], ["Sr", "2b", 0.5, 0, 0.3319], ["Cu", "2a", 0, 0, 0.7288], ["Cu", "2b", 0.5, 0, 0.6064], ["O", "2a", 0, 0, 0.6151], ["O", "2a", 0, 0, 0.8427], ["O", "2b", 0.5, 0, 0.4887], ["O", "2b", 0.5, 0, 0.7226]], "relaxed_in": "r²SCAN", "starting_structure": "a calculated one from the Open Quantum Materials Database", "slab": {"atoms": 192, "thickness_A": 16.4, "surface_cell": {"a": 5.49, "b": 32.81, "gamma": 90.0}}}, "values": {"surface_energy_J_per_m2": null, "ionisation_energy_eV": null, "electron_affinity_eV": null}, "ground_state": {"method": "r²SCAN", "program": "dft", "energy_above_hull_meV_per_atom": 21, "magnetic_order": "antiferromagnetic"}, "notes_on_the_results": {"notes": ["The slab, or the cell that it's set against, may not have kept the crystal's state of spins and orbitals, since the slab has under a quarter of that cell's gap. So its figures are unreliable, and none is given as a value.", "The cut breaks 6.7 Ba–O (2.67 to 2.75 Å), 6.7 Sr–O (2.61 to 2.75 Å) and 4.4 Cu–O (1.99 to 2.00 Å) bonds per nm², for the two new faces together.", "The remaining notes are on the crystal's structure and ground state.", "Without a U, the gap in r²SCAN of a compound with moments on an open d shell can be several times too narrow."], "on_the_method": {"known_error": "None applies, since it gives no value."}}, "run_times": {"this_property": ["The learned potential PET-OMat, first guess at the structure, which DFT may not use (16 atoms): 11 s on 4 vCPUs (AMD EPYC).", "The learned potential PET-OMat, screening and relaxations of candidate slabs, 4 runs: from 59 s (at most 96 atoms, 1 face) to 3.6 min (at most 96 atoms, 13 faces) on 16 vCPUs, summing to 7.9 min.", "r²SCAN relaxation in a fixed cell, 8 runs (spin-polarised, cell with vacuum): from 76 s (32 atoms, 25 k-points, 4 steps) to 14 min (128 atoms, 5 k-points, 6 steps) on 16 vCPUs (Intel Xeon), summing to 38 min.", "r²SCAN relaxation in a fixed cell, 2 runs (192 atoms, 5 k-points, spin-polarised, cell with vacuum): 14 min (7 steps) and 14 min (6 steps) on 32 vCPUs (Intel Xeon).", "r²SCAN single point, 19 runs (spin-polarised): from 26 s (32 atoms, 9 k-points, cell with vacuum) to 29 min (192 atoms, 6 k-points, cell with vacuum) on 16 vCPUs, summing to 1.7 h.", "r²SCAN single point with band energies, 6 runs (spin-polarised): from 18 s (16 atoms, 96 k-points, bands at 1 k-point) to 63 min (192 atoms, 6 k-points, bands at 14 k-points, cell with vacuum) on 16 vCPUs, summing to 2.3 h.", "r²SCAN single point with band energies (16 atoms, 36 k-points, bands at 1 k-point, spin-polarised): 42 s on 4 vCPUs (Intel Xeon).", "HSE06 single point with band energies (16 atoms, 36 k-points, bands at 7 k-points, spin-polarised): 1.9 min on 16 vCPUs (Intel Xeon).", "HSE06 single point, 3 runs (spin-polarised, cell with vacuum): from 2.3 min (32 atoms, 9 k-points) to 8.6 min (48 atoms, 6 k-points) on 16 vCPUs (Intel Xeon), summing to 18 min.", "Together these used 98 vCPU-hours.", "These runs were for 5 cuts of its faces together."]}}